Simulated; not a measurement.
{"formula": "ScVO4", "space_group": "I4_1/a", "property": "point defect", "of": {"defect": "interstitial V"}, "method": {"name": "DD-RSH-CAM supercell at one k-point, with the atoms held where r²SCAN left them after a search in PBEsol, and corrected for its size", "program": "Our DFT code for the hybrid's energies, with VASP 6.6.1 for the search and the defect's orbitals, our DFT code for the band gap and the permittivities, and pydefect 0.10.1 for the correction", "known_error": "This sort of defect wasn't checked systematically, but donors' levels deeper than 0.1 eV were 0.4 eV from measured ones on average, and anion vacancies' 0.2 eV. Those checks against measurement, and any on this hybrid's levels in the notes, took its energies from VASP, and weren't repeated with our DFT code's, which are used here."}, "notes": ["Charges from +5 to +1 were calculated, in a supercell of 96 atoms whose images lie 9.7 Å apart. There, at one mean-value k-point, away from Γ, VASP relaxed 26 defect structures with PBEsol, and then, with r²SCAN, the best at each charge that the defect held. A relaxation stops, often at its first step in the second functional, once it is predicted to gain under 4 meV more in the first or 8 meV in the second, and that gain is counted. One that runs out of steps may have up to 50 meV left. The size correction (after Kumagai and Oba) uses a static permittivity of 16 to 25 by axis.", "Only its likeliest places were calculated, so a lower one may have been missed. Only the nearest neighbours are listed, so longer bonds may be left out.", "The remaining notes are on the crystal's structure and ground state.", "In our tests on thirteen oxides of pentavalent V, the gap in r²SCAN was from 13% narrower than the measured one to 30% wider, and more often wider."], "caution": "Some of these results are doubtful; see the notes after them.", "structure": {"origin_choice": 2, "cell": {"a": 4.851, "c": 10.621}, "sites": [["Sc", "4a", 0, 0.25, 0.125], ["V", "4b", 0, 0.25, 0.625], ["O", "16f", 0.1617, 0.0111, 0.2928]], "relaxed_in": "r²SCAN", "starting_structure": "a calculated one from the Open Quantum Materials Database"}, "values": {"host_band_gap_eV": 4.91, "stable_charges": [5, 3, 1, 0], "further_charges_may_be_stable": true, "transition_levels": [{"charges": "+5/+3", "above_valence_band_eV": 1.63, "below_conduction_band_eV": 3.28}, {"charges": "+3/+1", "above_valence_band_eV": 2.32, "below_conduction_band_eV": 2.59}, {"charges": "+1/0", "above_valence_band_eV": null, "below_conduction_band_eV": null}]}, "ground_state": {"method": "r²SCAN", "program": "our DFT code", "energy_above_hull_meV_per_atom": 24, "magnetic_order": "none"}, "notes_on_the_results": {"notes": ["VASP then ran DD-RSH-CAM on five of the defect's structures and on the perfect cell, with the atoms held. Those are the states that were stable in r²SCAN or might become so, and the hybrid hasn't tested any other charge. The valence-band top is the perfect cell's highest level, moved by r²SCAN's step from its k-point to the true top, and the gap of 4.9 eV is DD-RSH-CAM's by our DFT code. DD-RSH-CAM's share of exact exchange falls from 100% at short range to 18% at long range, which is the inverse of the crystal's electronic permittivity, and is half way between at 0.3 Å. Where a band edge is made of d levels whose shell isn't full, DD-RSH-CAM's gap can be far too wide: by 1 to 3 eV in the monoxides from MnO to NiO (Liu et al., 2020, J. Phys.: Condens. Matter 32, 015502). In our tests it is 0.7 eV too wide in TiO₂, whose shell is empty, and in LiCoO₂, whose cobalt has no moment, it is 6.5 eV where HSE06 gives 4.2. Our DFT code then ran each of VASP's DD-RSH-CAM supercells again, with its own PAW files, starting from VASP's spins, and sought no other spin. The hybrid's energies and forces, the potentials for its size corrections and the perfect cell's levels are all our DFT code's. VASP's runs give only the shapes and heights of the defect's orbitals, which decide whether a state counts, and the atoms' shares of the spin.", "As the Fermi level rises through the gap, the defect's charge goes from +5 to +3, then +1, then 0. (+5/+3) lies 1.63 eV above the valence-band top and 3.28 eV below the conduction-band bottom. It takes more than one electron at once (negative U), and there the charge +4 lies 0.25 eV higher. (+3/+1) lies 2.32 eV above the valence-band top and 2.59 eV below the conduction-band bottom. It takes more than one electron at once (negative U), and there the charge +2 lies 0.30 eV higher. (+1/0) isn't settled: at a charge of 0, a further electron may well be held like the one before it, but this method can't show by how much. It isn't known whether the defect can turn negative.", "Counting from the valence-band top, the study from r²SCAN's energies, in HSE06's gap of 4.0 eV, has (+5/+3) at 1.75 eV; (+3/+2) at 2.24 eV; (+2/+1) at 2.62 eV; (+1/0) not settled. That puts (+5/+3) 2.23 eV, (+3/+2) 1.74 eV and (+2/+1) 1.36 eV below HSE06's conduction-band bottom. That study's figures are by VASP.", "At a charge of +3, with two unpaired electrons and 89% of the atoms' spin on two V, it has 6 O at 1.80 to 2.03 Å. At a charge of +1, with two unpaired electrons and 93% of the atoms' spin on four V, it has 6 O at 1.86 to 2.00 Å. At a charge of +5, it has 4 O at 1.69 to 1.94 Å, and one V atom has moved 1.6 Å away from it.", "At a charge of +1, DD-RSH-CAM leaves a force of 3.1 eV/Å, net of any in the perfect cell, on an atom, so that state might gain up to some tenths of an eV by relaxing.", "Where V has a partly filled d or f shell, its levels are less sure, since its structures and spins are r²SCAN's, and a hybrid too can misplace such a shell. At a charge of +5 the correction for the cell's size is 1.3 eV. It takes the charge as a point, and hasn't been tested here at so high a charge, so what rests on that state is less sure than usual.", "The remaining notes are on the crystal's structure and ground state.", "The crystal lies 24 meV per atom above another structure of this formula, a measured one (COD 4501809) in space group I4_1/amd."]}, "run_times": {"this_property": ["Our DFT code, r²SCAN DFPT permittivity and Born charges with their ground state (12 atoms, 128 k-points, further k-points of its own for the field's response): 7 s on 16 vCPUs (AMD EPYC).", "Our DFT code, RPA@r²SCAN dielectric matrix at one q-point with its ground state (12 atoms, 9 k-points, 1,122 empty bands, 150 eV screening cutoff): 15 s on 16 vCPUs (AMD EPYC).", "Our DFT code, DD-RSH-CAM single point (12 atoms, 75 k-points): 19 s on 16 vCPUs (AMD EPYC).", "Our DFT code, DD-RSH-CAM's screened stand-in single point with band energies (12 atoms, 75 k-points, bands at 1 k-point): 40 s on 16 vCPUs (AMD EPYC).", "Our DFT code, r²SCAN single point (12 atoms, 75 k-points): 4 s on 4 vCPUs (AMD EPYC).", "Our DFT code, HSE06 single point with band energies (12 atoms, 75 k-points, bands at 1 k-point): 24 s on 16 vCPUs (AMD EPYC).", "Our DFT code, r²SCAN single point with band energies (12 atoms, 147 k-points, bands at 4 k-points): 6 s on 4 vCPUs (AMD EPYC).", "Our DFT code, r²SCAN DFPT Γ-point phonons, permittivity and Born charges with their ground state (12 atoms, 128 k-points, further k-points of its own for the field's response): 15 s on 16 vCPUs (AMD EPYC).", "pydefect, finite-size charge corrections, 45 runs: 2 to 4 s each on 4 vCPUs, summing to 2.1 min.", "Our DFT code, DD-RSH-CAM single point of a supercell, 6 runs (1 k-point): from 4.0 min (97 atoms) to 19 min (97 atoms, spin-polarised) on 4 vCPUs (Intel Xeon), summing to 69 min.", "Its runs, timed or not, include those on the perfect crystal, and the semilocal search for the defect's structures."]}}